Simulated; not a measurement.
{"formula": "NpNiSn", "space_group": "Pnma", "property": "Mössbauer parameters", "of": {"nucleus": "119Sn"}, "method": {"name": "r²SCAN", "program": "dft", "known_error": "In our tests its isomer shifts missed 27 measured ones by 0.12 mm/s on average, and its splittings were typically a quarter off, and too large for tin(II)."}, "notes": ["The parameters are for atoms at rest. Velocities are for the γ ray of 23.87 keV. The splitting has the sign of eQVzz, for the excited level's tabulated quadrupole moment Q of −132 mb (Stone, IAEA, INDC(NDS)-0833, 2021).", "The hyperfine field rests on the calculated magnetic order, leaves out its orbital and dipolar parts, and isn't given as a value. At Sb in Pd₂MnSb it was 15% too large (Phys. Rev. C 13, OSTI 7362589).", "The isomer shift is against CaSnO₃ or SnO₂, from the density at the nucleus by a straight line that is fitted to the measured shifts of 27 sites. How well it ranks similar crystals hasn't been tested.", "Spin–orbit coupling is left out, which can move the gradients at and beside Np and Sn. In our tests it moved some heavy elements' by next to nothing, and Bi's in Bi₂Se₃ by over half.", "The gradients are those of the magnetic state, whose order, uneven filling of the orbitals or slight distortion can give a site a gradient or an asymmetry that the structure's symmetry forbids.", "The remaining notes are on the crystal's structure and ground state.", "A partly filled 5f shell has several states in r²SCAN, and a calculation can end in one that is up to 0.1 eV per atom above the lowest, with another gap and another ranking of the magnetic orders. In our tests, r²SCAN's volumes for metals with moments on uranium, plutonium or americium ran from 6% too small to 15% too large.", "The ground state's moments on neptunium are the spins alone, without the orbital moments that spin–orbit coupling brings. The real moments on neptunium, and their order, may be quite different, and in many such metals they vanish.", "DFT can miss strong correlation in the 5f bands of neptunium, so the real states at the Fermi level may be quite different.", "r²SCAN can give a metal moments that are too large, or that the real one lacks, and can choose the wrong order."], "caution": "The crystal's structure or ground state is in some doubt; see the notes after the results.", "values": {"sites": {"Sn": {"isomer_shift_mm_per_s": 1.69, "quadrupole_splitting_mm_per_s": 0.33, "Vzz_1e21_V_per_m2": -3.79, "asymmetry": 0.61, "Vzz_axis": "at 81° to its shortest bond (to Ni)", "contact_hyperfine_field_T": null}}}, "structure": {"cell": {"a": 7.557, "b": 4.618, "c": 7.176}, "sites": [["Np", "4c", 0.0319, 0.25, 0.1858], ["Ni", "4c", 0.3223, 0.25, 0.9257], ["Sn", "4c", 0.1807, 0.25, 0.6003]], "relaxed_in": "r²SCAN", "starting_structure": "a calculated one from the Materials Project"}, "ground_state": {"method": "r²SCAN", "program": "dft", "energy_above_hull_meV_per_atom": 0, "magnetic_order": "antiferromagnetic"}, "notes_on_the_results": {"notes": ["At Sn the calculation gives a contact hyperfine field of size 2.8 T.", "By Löwdin's projections, Sn's valence shell holds 1.29 s and 2.97 p electrons, of which the p orbital along the axis of Vzz holds 1.01 electrons, and the two across it 0.98 each on average. These counts move charge from anions to cations, so they compare only between sites with like neighbours, and to about 0.03 electron. In our tests an imbalance of under 0.2 electron followed the gradient poorly. In a few test crystals an s electron was worth about +3.6 mm/s of shift, and a p electron −0.4.", "The remaining notes are on the crystal's structure and ground state.", "A distortion to a lower symmetry strains the crystal by up to 0.4% and shifts atoms by up to 0.01 Å, which is averaged out in the structure that is given."]}, "run_times": {"this_property": ["r²SCAN single point with electric field gradients, 2 runs (24 atoms, spin-polarised): 25 min (200 k-points) and 3.8 h (360 k-points) on 16 vCPUs (AMD EPYC).", "r²SCAN single point (24 atoms, 192 k-points, spin-polarised): 17 min on 16 vCPUs (AMD EPYC).", "Together these used 73 vCPU-hours."]}}